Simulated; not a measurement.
{"property": "core-level binding energies and their shifts (XPS)", "surface": "α-cristobalite SiO₂(101) with 4.9 single silanols per nm²", "species": "What this step leaves on the surface.", "step": "Co-reactant's ligand exchange, on α-cristobalite SiO₂(101) with 4.9 single silanols per nm²: first HfCl₄ binds at O–H and loses Cl as HCl; then H₂O replaces the grafted group's Cl with OH, releasing HCl; and in this step H₂O replaces the grafted group's Cl with OH, releasing HCl", "equation": "O–HfCl₂(OH)* + H₂O → O–HfCl(OH)₂* + HCl", "notation": "A star marks what is bound to the surface. The atoms before a grafted atom count the surface's hydrogens that its ligands have taken, and it may be bonded to more.", "molecules": ["HfCl₄, hafnium tetrachloride", "H₂O, water", "HCl, hydrogen chloride"], "structure_from": "r²SCAN+rVV10 in our DFT code relaxed it, after a search with a learned potential. In that functional the step's energy is +0.31 eV, where a negative one is downhill. That doesn't show that the step occurs, and the product may have lower forms.", "series": ["Core levels after a step on α-cristobalite SiO₂(101) with 4.9 single silanols per nm²: first MCl₄ binds at O–H and loses Cl as HCl; then H₂O replaces the grafted group's Cl with OH, releasing HCl; and in this step H₂O replaces the grafted group's Cl with OH, releasing HCl, changing the central atom M", "Core levels after a step on α-cristobalite SiO₂(101) with 4.9 single silanols per nm²: first HfL₄ binds at O–H and loses L as HL; then H₂O replaces the grafted group's L with OH, releasing HL; and in this step H₂O replaces the grafted group's L with OH, releasing HL, changing the ligand L", "Core levels after a step on α-cristobalite SiO₂(101) with 4.9 single silanols per nm²: H₂O replaces one Cl of grafted HfCl₄ after another, changing the number of ligands already replaced"], "slab": "The slab was cut from the bulk crystal, with two sheets of tetrahedra. Its lowest layers are held at the bulk's places, and their cut bonds are capped with H. Its top was annealed with the learned potential PET-MAD-S 1.6, and r²SCAN+rVV10 then chose among several forms. Here its cell has 66 O, 32 Si, 17 H, Hf and Cl in all, on 1.63 nm², which makes 0.61 of the added species per nm².", "definition": "A binding energy is the energy that takes one electron out of that atom's core shell, with the other electrons relaxed and the nuclei held, as in the main line of an X-ray photoelectron spectrum (XPS). It counts from the clean face's vacuum level, with the substrate's own lines held where they are on the clean face, as spectra are aligned in practice. A measured spectrum counts from the sample's Fermi level, and so lies several eV lower, so it's the distances between the lines here, the substrate's included, that compare with one. A shift is this line less the other, so that a positive one is a higher binding energy. Its initial-state part is the change in the depth of the shell's Kohn–Sham level without a hole, and its final-state part is the rest, which is negative where the hole is better screened. Satellites, multiplets and vibrations are left out.", "method": "Plane-wave PAW DFT in VASP 6.6.1, in r²SCAN, HSE06 and PBEsol, all on that one structure, with a cutoff of 450 eV, real-space projectors, Gaussian smearing of 0.05 eV, the Γ point, and the Coulomb kernel cut off across the vacuum. The PAW files are O, Si_GW, H, Hf_sv_GW and Cl_GW. Each energy is the difference of two self-consistent total energies, with and without the hole (ΔSCF). The hole is spherical and has no spin, and the rest of the core is frozen. The runs have no spin. The electron leaves the slab. Our own classical correction turns the thin slab, with a hole in every cell, into a thick solid with one hole. It treats the hole as a charge in a layered dielectric (after Komsa and Pasquarello, Phys. Rev. Lett. 110, 095505, 2013), whose permittivity is the slab's own answer to a field in r²SCAN. With a hole the bands' fillings are held, with few or no empty bands, so VASP's warnings of too few bands and of their order are expected. The energy is minimised until a step gains under 3 meV, or for at most 16 steps (twice, if those still gain over 30), in PBEsol from the ground state's orbitals, and then in each other functional from the last one's. That aims at the state which grows out of the ground state, though where the hole pulls an empty level down, electrons can drift into it. Charges are Bader's, from critic2, and count the hole's own. They're only a rough guide to a shift, since a hole makes its atom's basin swell, and the border between two atoms of one element moves easily. So a species' gain of Bader electrons overstates what the hole draws from the slab, most of all where its atom is bonded to the surface. A bond here is a distance within about 0.4 Å of the sum of two covalent radii.", "scale": "The calculation gives only differences, so each functional is made to match one measured line of each element, which no shift depends on: Hf 4f7/2 at 14.2 eV from the Fermi level in hafnium (as given by the X-Ray Data Booklet), with HSE06 made to match r²SCAN on HfCl4 gas instead; Cl 2p3/2 at 207.39 eV in HCl gas (as given by Beach, 1985); O 1s at 539.9 eV in H2O gas (as given by Ozaki et al., 2016); Si 2p3/2 at 107.1 eV in SiH4 gas (our estimate from the 107.3 eV that Ozaki et al., 2016 give for Si 2p, which we take for the doublet's centre). ", "known_errors": "Our lab check was on OH, water and small molecules on oxides, half of them on TiO₂. r²SCAN missed 14 measured shifts between two lines of one element in one sample by 0.30 eV on average, or 11% of their mean size (HSE06 by 0.31 eV and PBEsol by 0.29 eV), and by 1.1 at most, and had the right sign in 14 of the 14 of 0.2 eV or more. It missed 4 distances between lines of unlike elements by 0.34 eV on average, or 0.16% (HSE06 by 0.26 eV and PBEsol by 0.53 eV), and by 0.5 at most. That met our own marks. It had no case like this one, with such a species on this sort of substrate, so these values' errors may be larger. A transition metal's own line in a compound is less sure: r²SCAN missed 6 measured shifts of Ti, Cr, Fe and Co between gases by 0.45 eV on average, or 18% (HSE06 by 0.30 eV). The scale of Hf is set in a metallic crystal, and carries over to other materials less well. On such scales r²SCAN's binding energies of gases were off from measurements by -0.1 to +0.1 eV for Sn, -1.2 to -0.3 eV for Ti, -1.1 to -0.3 eV for Cr, +0.3 to +0.4 eV for Fe and +0.2 to +0.9 eV for Co (at most 0.3%), and no other element was tested. A distance between such a line and another element's has that error too, and shifts between like compounds should be surer. On the molecules by which we chose the PAW files, r²SCAN's shifts differed on average from those of all-electron PySCF, whose whole core relaxes, by 0.04 eV for Hf (2%; 3 molecules; 0.25 eV in the final-state part alone), 0.09 eV for Cl (3%; 7 molecules; 0.03 eV in the final-state part alone), 0.03 eV for O (2%; 8 molecules; 0.05 eV in the final-state part alone) and 0.18 eV for Si (7%; 6 molecules; 0.11 eV in the final-state part alone). In tests on a few insulators and semiconductors, a line moved by 0.03 eV on average and 0.16 at most with the holes twice as far apart, at the same coverage (21 holes, in PBEsol); by 0.03 eV on average and 0.10 at most with a thicker slab (9 holes, in PBEsol); by 0.01 eV on average and 0.08 at most with a finer k-mesh (15 holes, in PBEsol); by 0.03 eV on average and 0.13 at most with a cutoff of 600 eV and exact projectors (9 holes, in r²SCAN). Between our thin slabs of one compound, the distance of the substrate's own lines from each other varies by up to about 0.4 eV (0.7 in SrTiO₃). No shift of a surface species from a free molecule was checked against measurements, and such a one also has the error of the face's vacuum level. The lines are for this coverage, and include the field of the species in the other cells. In three PBEsol tests outside metals, a quarter of the coverage moved a line by 0.14 to 0.37 eV, or 14 to 27% of the species' change to the vacuum level. A line also depends on its structure: bonds 0.02 Å shorter moved one molecule's Hf 4f by 0.22 eV.", "substrate": {"about": "Its own lines are of a hole on one atom near the clean slab's middle, which is only 4 Å under its outermost atoms, moved by their initial-state shifts to the mean of that element's atoms there.", "binding_energy_eV": {"Si 2p3/2": {"r²SCAN": 108.64, "HSE06": 108.69, "PBEsol": 108.4}, "O 1s": {"r²SCAN": 537.97, "HSE06": 537.95, "PBEsol": 537.94}}, "electronic_permittivity_in_the_slab's_middle_in_r²SCAN": 2.2, "change_of_the_vacuum_level_from_the_clean_face's_in_r²SCAN_eV": -0.34}, "lines": [{"line": "Hf 4f7/2", "atom": "Hf1", "which_is": "Hf in ClH2HfO2, bonded to 2 O and Cl, and to 2 O of the surface", "atoms_like_it_with_itself": 1, "bond_lengths_ang": {"O": [1.89, 2.0], "Cl": [2.41], "surface O": [1.93, 2.36]}, "height_over_the_clean_face's_outermost_heavy_atom_ang": 1.2, "binding_energy_eV": {"r²SCAN": 23.12, "HSE06": 23.13, "PBEsol": 22.75}, "shifts": [{"from": "free HfCl4's Hf bonded to 4 Cl", "eV": {"r²SCAN": -1.15, "HSE06": -1.14, "PBEsol": -1.14}, "initial-state_part_in_r²SCAN_eV": -0.92, "final-state_part_in_r²SCAN_eV": -0.23}], "in_r²SCAN": {"bader_charge_without_and_with_the_hole_e": [2.58, 2.74], "species'_gain_of_bader_electrons_with_the_hole": 0.31, "correction_for_the_hole's_images_already_included_eV": 2.19}}, {"line": "Cl 2p3/2", "atom": "Cl2", "which_is": "Cl in ClH2HfO2, bonded to Hf", "atoms_like_it_with_itself": 1, "bond_lengths_ang": {"Hf": [2.41]}, "hydrogen_bonds": ["accepted from O, 2.24 Å from the H"], "height_over_the_clean_face's_outermost_heavy_atom_ang": 1.9, "binding_energy_eV": {"r²SCAN": 204.93, "HSE06": 204.95, "PBEsol": 204.95}, "shifts": [{"from": "free HfCl4's Cl bonded to Hf", "eV": {"r²SCAN": -1.2, "HSE06": -1.2, "PBEsol": -1.19}, "initial-state_part_in_r²SCAN_eV": -0.68, "final-state_part_in_r²SCAN_eV": -0.52}], "in_r²SCAN": {"bader_charge_without_and_with_the_hole_e": [-0.67, 0.08], "species'_gain_of_bader_electrons_with_the_hole": 0.15, "correction_for_the_hole's_images_already_included_eV": 2.23}}, {"line": "O 1s", "atom": "O3", "which_is": "O in ClH2HfO2, bonded to H and Hf", "atoms_like_it_with_itself": 2, "bond_lengths_ang": {"H": [0.95], "Hf": [1.89]}, "height_over_the_clean_face's_outermost_heavy_atom_ang": 2.6, "binding_energy_eV": {"r²SCAN": 537.93, "HSE06": 537.91, "PBEsol": 537.97}, "shifts": [{"from": "the substrate's own line", "eV": {"r²SCAN": -0.04, "HSE06": -0.04, "PBEsol": 0.03}, "initial-state_part_in_r²SCAN_eV": -0.1, "final-state_part_in_r²SCAN_eV": 0.06}, {"from": "free H2O's O bonded to 2 H", "eV": {"r²SCAN": -1.97, "HSE06": -1.99, "PBEsol": -1.93}, "initial-state_part_in_r²SCAN_eV": 0.48, "final-state_part_in_r²SCAN_eV": -2.45}], "in_r²SCAN": {"bader_charge_without_and_with_the_hole_e": [-1.27, -0.75], "species'_gain_of_bader_electrons_with_the_hole": 0.16, "range_of_the_like_atoms'_initial-state_shifts_from_this_one_eV": [0.0, 0.15], "correction_for_the_hole's_images_already_included_eV": 2.29}}, {"line": "O 1s", "atom": "O4", "which_is": "surface O bonded to H and Si, and to Hf of the species", "atoms_like_it_with_itself": 1, "bond_lengths_ang": {"H": [0.97], "Si": [1.67], "species Hf": [2.36]}, "height_over_the_clean_face's_outermost_heavy_atom_ang": 0.0, "binding_energy_eV": {"r²SCAN": 539.69, "HSE06": 539.69, "PBEsol": 539.59}, "shifts": [{"from": "the substrate's own line", "eV": {"r²SCAN": 1.71, "HSE06": 1.74, "PBEsol": 1.64}, "initial-state_part_in_r²SCAN_eV": 1.41, "final-state_part_in_r²SCAN_eV": 0.3}], "in_r²SCAN": {"bader_charge_without_and_with_the_hole_e": [-1.45, -0.87], "correction_for_the_hole's_images_already_included_eV": 2.06}}, {"line": "O 1s", "atom": "O5", "which_is": "surface O bonded to Si, and to Hf of the species", "atoms_like_it_with_itself": 1, "bond_lengths_ang": {"Si": [1.61], "species Hf": [1.93]}, "height_over_the_clean_face's_outermost_heavy_atom_ang": -0.3, "binding_energy_eV": {"r²SCAN": 537.3, "HSE06": 537.28, "PBEsol": 537.33}, "shifts": [{"from": "the substrate's own line", "eV": {"r²SCAN": -0.67, "HSE06": -0.67, "PBEsol": -0.61}, "initial-state_part_in_r²SCAN_eV": -0.15, "final-state_part_in_r²SCAN_eV": -0.52}], "in_r²SCAN": {"bader_charge_without_and_with_the_hole_e": [-1.44, -0.82], "correction_for_the_hole's_images_already_included_eV": 2.07}}], "agreement_of_the_functionals": {"shifts_whose_sign_they_agree_on": 5, "shifts_whose_sign_they_disagree_on": 0, "other_shifts_within_0.1_eV_of_zero_in_one_or_more": 1, "their_mean_span": "0.05 eV, or 5% of the shifts' mean size"}, "clean_face's_top_atoms'_binding_energies_in_r²SCAN_eV": ["O bonded to H and Si, 0.3 Å deep: 538.52", "O bonded to 2 Si, 1.3 Å deep: 538.13", "O bonded to 2 Si, 1.9 Å deep: 538.04", "O bonded to 2 Si, 2.9 Å deep: 537.98"], "structure": {"about": "In Å, with z along the outward normal. The atoms with lines are numbered, and the rest of the species and the slab's nearest atoms follow.", "cell_ang": [[12.857, 0.0, 0.0], [-2.052, 12.692, 0.0], [0.0, 0.0, 22.0]], "atoms": ["Hf1 0.00 0.00 0.00", "Cl2 0.49 2.27 0.63", "O3 -1.19 -0.41 1.42", "O4 1.99 0.30 -1.24", "O5 -1.15 -0.05 -1.55", "O 1.09 -1.66 0.20", "H 0.85 -2.28 0.90", "H -1.91 -0.36 2.03", "H 2.60 -0.40 -0.98", "Si -1.49 -0.64 -3.02", "Si 2.31 1.06 -2.69", "H 1.88 -2.70 -0.97", "H -1.11 3.25 -0.59", "O 0.96 1.87 -2.98", "O -0.66 -2.01 -3.19", "O -1.01 0.46 -4.11", "O 2.53 -0.09 -3.79", "O 3.58 2.03 -2.55", "O 2.50 -3.24 -1.51", "O -3.04 -1.01 -3.25", "O -1.81 3.61 -1.15", "Si -0.23 1.87 -4.10", "O 4.68 -1.29 -2.96"]}, "run_times": ["the ground state of a slab in VASP, in PBEsol and then r²SCAN and then HSE06, with its answer to a field (117 atoms): 1,198 s on 16 vCPUs (Intel Xeon).", "a core hole of a slab in VASP, in PBEsol and then r²SCAN and then HSE06, 5 runs (117 atoms): 904 to 1,291 s each on 16 vCPUs (AMD EPYC, Intel Xeon)."]}